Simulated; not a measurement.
{"formula": "Cs3Ru2Cl9", "space_group": "P6_3/mmc", "property": "effective masses", "method": {"name": "r²SCAN+rVV10 without spin–orbit coupling or phonons, as the bare bands' conductivity masses, averaged over each edge's carriers at 300 K", "program": "The DFT code and BoltzTraP2 26.3.1"}, "notes": ["A carrier's mass is the harmonic mean over directions.", "The distance to the next band is the least at one k-point, among the states within 0.1 eV of the edge.", "A density-of-states mass gives the effective density of states at 300 K, and can lie under the conductivity mass where a band isn't parabolic.", "Values are capped at 50 mₑ. A heavier mass is only rough, and the interpolation's noise can make it far too light."], "caution": "Some of these results are doubtful; see the notes after them.", "structure": {"cell": {"a": 7.183, "c": 17.314}, "sites": [["Cs", "2b", 0, 0, 0.25], ["Cs", "4f", "1/3", "2/3", 0.0756], ["Ru", "4f", "1/3", "2/3", 0.6736], ["Cl", "6h", 0.506, 0.012, 0.25], ["Cl", "12k", 0.1799, 0.3598, 0.595]], "relaxed_in": "r²SCAN+rVV10", "starting_structure": "a measured one from the Crystallography Open Database"}, "values": {"electron_mass_mₑ": 44, "electron_masses_by_direction_mₑ": {"in the ab plane": 32, "along c": "over 50"}, "electron_density_of_states_mass_mₑ": 15, "effective_density_of_conduction_states_at_300_K_per_cm3": 1.4e+21, "conduction_bottom_at": "Γ", "distance_to_the_next_conduction_band_eV": 0.0, "hole_mass_mₑ": 12, "hole_masses_by_direction_mₑ": {"in the ab plane": 12, "along c": 12}, "hole_density_of_states_mass_mₑ": 12, "effective_density_of_valence_states_at_300_K_per_cm3": 9.9e+20, "valence_top_at": "M", "distance_to_the_next_valence_band_eV": 0.0}, "ground_state": {"method": "r²SCAN+rVV10", "program": "dft", "energy_above_hull_meV_per_atom": 0, "magnetic_order": "none"}, "notes_on_the_results": {"notes": ["Electrons, whose edge lies at Γ: 31.6 mₑ in the ab plane and 220 along c, with a harmonic mean of 44.3. Their density-of-states mass, with all bands and valleys, is 14.7 mₑ. At the edge's own wavevector, the next band lies 0.01 eV higher. Among the states within 0.1 eV of the edge, that vertical distance falls to zero.", "The gap of these bands, 0.65 eV, is well under HSE06's with spin–orbit coupling, 1.82, but HSE06 can overstate the gaps of such compounds, so either may be the nearer.", "The interpolation failed our checks on a uniform k-mesh of 108 points, so these masses are from one of 256, with any finer points near the band edges.", "The remaining notes are on the crystal's structure and ground state.", "At its size, the gap in r²SCAN+rVV10 is typically 20 to 40% too narrow, by our tests, and can be under half the real one."], "on_the_method": {"known_error": "We have no test on bands as narrow as its electrons' and holes', whose masses depend strongly on the functional, and whose real carriers often hop as small polarons."}}, "run_times": {"this_property": ["r²SCAN+rVV10 single point with band energies, 9 runs (28 atoms, 50 k-points): from 16 s (bands at 14 k-points) to 1.7 min (bands at 320 k-points) on 16 vCPUs (AMD EPYC), summing to 8.2 min.", "BoltzTraP2, band interpolation and Boltzmann transport, 2 runs (28 atoms, 10 bands): 4 s (17 irreducible k-points) and 4 s (130 irreducible k-points) on 4 vCPUs (Intel Xeon).", "Together these used 2.2 vCPU-hours."]}}